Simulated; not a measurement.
{"formula": "KTl(CN)4", "space_group": "I4_1/a", "property": "band gap", "method": {"name": "HSE06, without phonons or spin–orbit coupling, but for the values that name the coupling", "program": "dft"}, "notes": ["The change that spin–orbit coupling makes to the gap is from HSE06 made self-consistent with it.", "Coordinates of k are in the reciprocal axes of the conventional cell."], "structure": {"origin_choice": 2, "cell": {"a": 7.484, "c": 14.771}, "sites": [["K", "4a", 0, 0.25, 0.125], ["Tl", "4b", 0, 0.25, 0.625], ["C", "16f", 0.1537, 0.0653, 0.7105], ["N", "16f", 0.2179, 0.0149, 0.0053]], "relaxed_in": "r²SCAN", "starting_structure": "a measured one from the Crystallography Open Database"}, "values": {"band_gap_eV": 7.14, "gap_type": "indirect", "valence_top_at": "zone-boundary point k = (0.5, 0.5, 0)", "conduction_bottom_at": "Γ", "least_direct_gap_eV": 7.27, "least_direct_gap_at": "Γ", "band_gap_with_spin_orbit_eV": 7.15, "least_direct_gap_with_spin_orbit_eV": 7.28}, "ground_state": {"method": "r²SCAN", "program": "dft", "energy_above_hull_meV_per_atom": 493, "band_gap_eV": 5.96, "band_gap_with_spin_orbit_eV": 5.97, "magnetic_order": "none"}, "notes_on_the_results": {"on_the_method": {"known_error": "In our tests on 19 crystals other than halides to which it gave over 6 eV, HSE06 missed the measured gap, mostly an edge of absorption, by 0.65 eV on average, and was usually too narrow."}}, "run_times": {"this_property": ["HSE06 single point with band energies, 2 runs (20 atoms, 16 k-points): 15 s (bands at 1 k-point) and 35 s (bands at 3 k-points) on 16 vCPUs (Intel Xeon).", "HSE06+SOC single point with band energies (20 atoms, 16 k-points, bands at 1 k-point): 67 s on 32 vCPUs (Intel Xeon).", "Together these used 49 vCPU-minutes."]}}